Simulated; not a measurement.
{"property": "segregation of a dopant, solute or vacancy to a planar fault", "host": "Al", "host_structure": "fcc", "fault": "intrinsic stacking fault on (1 1 1)", "guest": "Mg on a site of Al", "series": ["Guests on sites of Al at the intrinsic stacking fault on (1 1 1) in fcc Al"], "definition": "A segregation energy is that of the cell with the guest at a site, less that with it at the reference, 12.7 Å from the fault's middle. A negative one means that the fault binds the guest.", "method": "r²SCAN in VASP 6.6.1, with plane waves and PAW, in a fixed periodic cell of 132 sites, in which the faults lie 25 Å apart and the guest 9.8 Å from its images. The learned potential PET-MAD, which knows no charge, relaxed 15 starts, with the guest or its neighbours pushed off each site. r²SCAN relaxed every atom, from each ideal site, with no shake to break a start's symmetry. It took the PAW files Al and Mg, and our own optimiser moved the atoms. Any Bader charges are critic2's, on VASP's grid, and any moments are within the PAW spheres. The plane waves had a cutoff of 350 eV, with Gaussian smearing of 0.2 eV, and energies are taken to zero width. It was relaxed on 4×4×1 k-points, and its energy is on 10×10×3. Each final structure was run with and without spin, on the coarser mesh, and the lower state kept. PBEsol and RPBE repeated the main sites as single points on r²SCAN's structures, at 350 and 350 eV. The structures were scaled by 1.007 for PBEsol and 1.018 for RPBE, which brings the pure host to that functional's own volume. There is no spin–orbit coupling, and no vibration or temperature. Neighbours are listed out to 3.44 Å, or to 1.22 times the nearest one's distance if that is more. The clean fault's and the perfect crystal's values are from smaller cells, with their own meshes and cutoffs.", "known_errors": "No segregation energy has been checked directly. The changes that they imply in an intrinsic fault's energy missed their check against four measured alloys of Cu and Ag, with 5 to 10% of solute: all fell, as measured, but the median error was 75% (8 mJ/m²), and the three of Cu fell too far. Wider or longer cells, or denser k-meshes, moved the energies of ten substitutional solutes in nonmagnetic elemental metals by 0.005 eV (5%) on average, and at most by 0.02. Larger cells weren't tried in compounds. A search with three times the starts and no symmetry changed one of 13 cases drawn at random, none of them an interstitial, by over 0.01 eV. That was Ni in TiN, by 0.06, which can leave its site in several directions. A metal's expansion is an estimate, corrected by the finer mesh's stress and a guessed stiffness, and can differ by 0.05 Å from its relaxed structure's. Any checks and tests that are quoted were made in another program, our DFT code, on like cells. On six nonmagnetic solutes in metals, the two programs' segregation energies differed on average by 0.005 eV (6%) in r²SCAN, and 0.006 (9%) in PBEsol and RPBE.", "segregation_energy_on_the_site_nearest_the_fault's_middle_eV": {"r2SCAN": -0.034, "PBEsol": -0.022, "RPBE": -0.021}, "agreement": "The methods agree on the sign. They span 0.013, or 51% of their mean size.", "sites": [{"height_ang": -1.17, "segregation_energy_eV": {"r2SCAN": -0.034, "PBEsol": -0.022, "RPBE": -0.021}, "r2SCAN": {"without_the_guest": {"stacking": "hexagonal", "neighbours_ang": "6 Al at 2.821, 3 Al at 2.832, 3 Al at 2.846"}, "neighbours_ang": "6 Al at 2.854, 3 Al at 2.866, 3 Al at 2.872", "move_off_the_site_ang": 0.02, "bader_charge_e": 1.5, "segregation_on_the_coarser_mesh_eV": -0.003}}, {"height_ang": -3.48, "segregation_energy_eV": {"r2SCAN": -0.024, "PBEsol": -0.016, "RPBE": -0.015}, "r2SCAN": {"without_the_guest": {"stacking": "cubic", "neighbours_ang": "3 Al at 2.816, 6 Al at 2.821, 3 Al at 2.832"}, "neighbours_ang": "6 Al at 2.848, 3 Al at 2.853, 3 Al at 2.860", "move_off_the_site_ang": 0.02, "bader_charge_e": 1.5, "segregation_on_the_coarser_mesh_eV": -0.009}}, {"height_ang": -5.78, "segregation_energy_eV": {"r2SCAN": 0.022}, "r2SCAN": {"without_the_guest": {"stacking": "cubic", "neighbours_ang": "3 Al at 2.816, 9 Al at 2.821"}, "neighbours_ang": "9 Al at 2.849, 3 Al at 2.854", "move_off_the_site_ang": 0.01, "bader_charge_e": 1.5, "segregation_on_the_coarser_mesh_eV": 0.016}}, {"height_ang": -10.39, "segregation_energy_eV": {"r2SCAN": -0.002}, "r2SCAN": {"without_the_guest": {"stacking": "cubic", "neighbours_ang": "12 Al at 2.822"}, "neighbours_ang": "6 Al at 2.848, 6 Al at 2.854", "move_off_the_site_ang": 0.0, "bader_charge_e": 1.5, "segregation_on_the_coarser_mesh_eV": 0.002}}, {"height_ang": -12.69, "role": "the reference", "stands_at_eV": 0.0, "r2SCAN": {"without_the_guest": {"stacking": "cubic", "neighbours_ang": "12 Al at 2.822"}, "neighbours_ang": "6 Al at 2.848, 6 Al at 2.855", "move_off_the_site_ang": 0.0, "bader_charge_e": 1.5}}], "change_in_the_fault's_energy_for_each_percent_of_those_sites_mJ_per_m2": {"about": "It's an estimate for dilute guests spread at random, with no segregation. One part sums the energies on the 6 atomic planes of Al nearest the fault, and is uncertain by about 0.7, from the reference alone. The other is from the clean fault's energies in our DFT code under biaxial strains of ±2%, as each per cent changes the lattice by +0.112%, taken as alike along all axes.", "r2SCAN": -1.7, "its_parts": {"from_the_sites": -1.7, "from_the_lattice": 0.0}}, "relaxation_volume_at_the_reference_from_the_cell's_pressure_r2SCAN_ang3": 5.3, "clean_fault_r2SCAN": {"energy_mJ_per_m2": 161, "expansion_along_the_normal_ang": 0.05, "volume_for_each_site_ang3": 15.9}, "perfect_crystal_r2SCAN": {"space_group": "Fm-3m (225)", "unstrained_cell_to_which_the_indices_refer": {"a_ang": 3.989, "b_ang": 3.989, "c_ang": 3.989, "alpha": 90.0, "beta": 90.0, "gamma": 90.0}, "bulk_modulus_at_fixed_shape_and_sites_GPa": 93}, "structures_r2SCAN": {"about": "The atoms are those nearest the guest, in Å from it, with z along the fault's normal.", "cell_ang": [[8.462, -4.885, 0.0], [0.0, 9.771, 0.0], [0.0, 0.0, 25.387]], "at_a_height_of_-1.17_ang": ["Mg 0.000 0.000 0.000", "Al 1.436 2.466 -0.018", "Al 2.854 0.011 -0.018", "Al -1.418 -2.477 -0.018", "Al 1.418 -2.477 -0.018", "Al -2.854 0.011 -0.018", "Al -1.436 2.466 -0.018", "Al 1.431 0.826 2.341", "Al 0.000 -1.653 2.341", "Al -1.431 0.826 2.341", "Al 1.422 0.821 -2.357", "Al 0.000 -1.642 -2.357", "Al -1.422 0.821 -2.357", "Al -2.815 -1.625 2.308", "Al 2.815 -1.625 2.308", "Al 0.000 3.250 2.308", "Al -2.815 -1.625 -2.330", "Al 2.815 -1.625 -2.330", "Al 0.000 3.250 -2.330", "Al 0.000 0.000 4.641", "Al -4.223 -2.438 -0.020", "Al 0.000 4.876 -0.020", "Al 4.223 -2.438 -0.020", "Al 1.411 -4.081 2.315", "Al -2.829 3.262 2.315", "Al 1.410 -4.077 -2.340", "Al -2.826 3.260 -2.340", "Al -1.414 -0.816 -4.642", "Al 0.000 1.633 -4.642", "Al 1.414 -0.816 -4.642"], "at_the_reference": ["Mg 0.000 0.000 0.000", "Al 1.424 2.466 0.000", "Al 2.848 0.000 0.000", "Al -1.424 -2.466 0.000", "Al 1.424 -2.466 0.000", "Al -2.848 0.000 0.000", "Al -1.424 2.466 0.000", "Al 1.425 0.823 -2.333", "Al -1.425 -0.823 2.333", "Al 1.425 -0.823 2.333", "Al 0.000 -1.646 -2.333", "Al 0.000 1.646 2.333", "Al -1.425 0.823 -2.333", "Al 2.820 1.628 2.311", "Al -2.820 -1.628 -2.311", "Al 0.000 -3.256 2.311", "Al 2.820 -1.628 -2.311", "Al -2.820 1.628 2.311", "Al 0.000 3.256 -2.311", "Al -4.231 -2.443 0.000", "Al 0.000 -4.885 0.000", "Al -4.231 2.443 0.000", "Al 2.824 -3.260 2.315", "Al 1.412 -4.076 -2.315", "Al -1.412 4.076 2.315", "Al -2.824 3.260 -2.315", "Al 1.414 0.816 4.622", "Al -1.414 -0.816 -4.622", "Al 0.000 -1.632 4.622", "Al 1.414 -0.816 -4.622"]}, "run_times": ["r²SCAN relaxation of the perfect crystal, in VASP (1 atoms): 258 s on 16 vCPUs (AMD EPYC).", "r²SCAN relaxation of a fault, with single points of it and of the perfect crystal, in VASP (11 atoms): 968 s on 32 vCPUs (AMD EPYC).", "a search of a guest's sites and forms on the learned potential PET-MAD (132 atoms): 43 s on 16 vCPUs (Intel Xeon).", "r²SCAN runs of the wide cell without a guest, in VASP, 2 runs (132 atoms): 3,381 to 4,060 s each on 32 vCPUs (AMD EPYC).", "r²SCAN relaxation and single point of a guest at one site, in VASP, 5 runs (132 atoms): 3,603 to 5,654 s each on 32 vCPUs (AMD EPYC).", "PBEsol search for the perfect crystal's volume, in VASP (1 atoms): 50 s on 16 vCPUs (AMD EPYC).", "PBEsol single points on r²SCAN's structures, in VASP, 3 runs (132 atoms): 1,867 to 2,086 s each on 32 vCPUs (AMD EPYC).", "RPBE search for the perfect crystal's volume, in VASP (1 atoms): 55 s on 16 vCPUs (AMD EPYC).", "RPBE single points on r²SCAN's structures, in VASP, 3 runs (132 atoms): 1,451 to 2,429 s each on 32 vCPUs (AMD EPYC)."]}